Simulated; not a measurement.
{"formula": "Ac5Bi2O10Cl", "space_group": "C2/m", "property": "relaxed structure and formation energy", "method": {"name": "r²SCAN", "program": "dft", "known_error": "On oxides and halides in our tests, it missed measured formation enthalpies by 0.07 eV per atom and volumes by 1% on average."}, "notes": ["A learned potential took the relaxation's first steps, and DFT finished it. No distortion of lower symmetry was looked for, except any that an order of spins or orbitals brings, so the crystal may be unstable against one.", "The values with spin–orbit coupling rest on a further run, with no atom moved. All the others leave it out. In our tests on four compounds of Pb, formation energies lay 0.12 eV per atom below measured enthalpies on average without the coupling, and 0.03 below with it.", "The hull is built from a list of measured and predicted phases of these elements, in the same method. Most of those were relaxed by a learned potential and then loosely by DFT, which in a few left the potential's cell as it was.", "Without spin–orbit coupling, which lowers free atoms of Tl, Pb, Bi and Po, the cohesive energy is too high.", "A label such as Ac1 counts that element's sites, in the structure's order.", "Our list of phases has no other structure of this formula, so none was compared.", "Actinium has no stable isotope, so this crystal is radioactive.", "With spin–orbit coupling a gap in r²SCAN is usually too narrow, so it needn't be nearer the real one than the gap without."], "values": {"formation_energy_eV_per_atom": -2.997, "energy_above_hull_meV_per_atom": 0, "cohesive_energy_eV_per_atom": 5.88, "band_gap_eV": 3.21, "gap_is_direct": false, "least_direct_gap_eV": 3.35, "density_g_per_cm3": 8.25, "volume_Å3_per_atom": 19.56, "magnetic_order": "none", "formation_energy_with_spin_orbit_eV_per_atom": -2.953, "band_gap_with_spin_orbit_eV": 3.05, "least_direct_gap_with_spin_orbit_eV": 3.22, "dimensions_of_bonding": 3, "is_polar": false, "nearest_neighbours_Å": {"Bi–O": 2.08, "Ac–O": 2.45, "Bi–Cl": 3.19}, "neighbours": {"Bi": "3 O (1 at 2.08 and 2 at 2.09 Å) and 1 Cl at 3.19 Å [BiO₃ trigonal pyramid]", "Ac1": "8 O (4 at 2.60 and 4 at 2.71 Å) [AcO₈ cube]", "Ac2": "6 O (2 at 2.47, 2 at 2.52 and 2 at 2.67 Å) and 1 Cl at 3.78 Å", "Ac3": "6 O at 2.45 to 2.68 Å and 2 Cl at 3.63 Å", "O1": "1 Bi at 2.08 Å and 2 Ac at 2.46 and 2.68 Å", "O2": "4 Ac at 2.45 to 2.60 Å", "O3": "1 Bi at 2.09 Å and 3 Ac (1 at 2.62, 1 at 2.67 and 1 at 2.71 Å)", "Cl": "2 Bi at 3.19 Å (180° apart) and 6 Ac (4 at 3.63 and 2 at 3.78 Å)"}, "shortest_distances_of_other_pairs_Å": {"Bi–Bi": 3.48, "Bi–Ac": 3.71, "Ac–Ac": 3.9}, "lowest_mixture_of_other_formulas": [{"formula": "Ac10Bi8O27", "space_group": "P1", "share_of_atoms": 0.625, "formation_energy_eV_per_atom": -2.64, "structure_is_by_analogy": true}, {"formula": "Ac2O3", "space_group": "P-3m1", "share_of_atoms": 0.208, "formation_energy_eV_per_atom": -3.6, "structure_is_from": "the Materials Project"}, {"formula": "AcOCl", "space_group": "P4/nmm", "share_of_atoms": 0.167, "formation_energy_eV_per_atom": -3.519, "structure_is_from": "the Materials Project"}], "energy_above_that_mixture_meV_per_atom": -10}, "structure": {"cell": {"a": 13.279, "b": 6.097, "c": 9.554, "beta": 114.47}, "sites": [["Bi", "4i", 0.2048, 0, 0.4076], ["Ac", "2a", 0, 0, 0], ["Ac", "4i", 0.2574, 0, 0.8727], ["Ac", "4i", 0.491, 0, 0.2885], ["O", "4i", 0.3638, 0, 0.4159], ["O", "8j", 0.1242, 0.2535, 0.9184], ["O", "8j", 0.133, 0.2445, 0.2432], ["Cl", "2c", 0, 0, 0.5]], "relaxed_in": "r²SCAN", "before_relaxation": {"source": "a guess, made by putting other elements into another crystal's structure, and relaxing or resizing it with learned potentials", "space_group": "C2/m", "cell": {"a": 13.226, "b": 6.034, "c": 9.478, "beta": 113.96}, "sites": [["Bi", "4i", 0.2042, 0, 0.4153], ["Ac", "2a", 0, 0, 0], ["Ac", "4i", 0.2598, 0, 0.8719], ["Ac", "4i", 0.4885, 0, 0.2879], ["O", "4i", 0.3633, 0, 0.4183], ["O", "8j", 0.1272, 0.254, 0.9175], ["O", "8j", 0.1277, 0.2428, 0.2383], ["Cl", "2c", 0, 0, 0.5]]}}, "notes_on_the_results": {"notes": ["Through its 3 O and 1 Cl, Bi shares edges with 3 Ac, and corners with 1 Bi (Bi–Cl–Bi 180°) and 8 Ac. Through its 8 O, Ac1 shares edges with 2 Bi and 10 Ac. Through its 6 O and 1 Cl, Ac2 shares edges with 9 Ac, and corners with 4 Bi and 3 Ac. Through its 6 O and 2 Cl, Ac3 shares a face with 1 Ac, edges with 2 Bi and 6 Ac, and corners with 4 Bi and 6 Ac.", "The formation energy is relative to rhombohedral Bi, fcc Ac, O₂ molecules and Cl₂ molecules.", "The relaxed crystal is itself among the listed phases, one built by analogy with a form of Pr₅As₂O₁₀Cl.", "No moments survive from a start with parallel spins.", "The band gap is indirect, from the zone-boundary point k = (0.5, 0.5, 0) to the zone-boundary point k = (1, 0, −0.5). The least direct gap lies at the zone-boundary point k = (1, 0, −0.5). Here k is in the reciprocal axes of the conventional cell.", "Without spin–orbit coupling, a wide gap in r²SCAN of an oxide of Bi is typically within about 10% of the measured edge of absorption."]}, "run_times": {"relaxation_and_ground_state": ["The learned potential PET-MAD, first guess at the structure, which DFT may not use (18 atoms): 16 s on 4 vCPUs (AMD EPYC).", "r²SCAN single point, 2 runs (18 atoms): 28 s (24 k-points) and 1.9 min (30 k-points, spin-polarised) on 4 vCPUs (Intel Xeon).", "r²SCAN relaxation, 3 runs (18 atoms): from 16 s (108 k-points, 2 steps) to 59 s (30 k-points, 8 steps) on 16 vCPUs, summing to 1.9 min.", "r²SCAN single point with band energies, 2 runs (18 atoms, 30 k-points): 24 s (bands at 38 k-points) and 26 s (bands at 87 k-points) on 16 vCPUs (Intel Xeon).", "r²SCAN single point with band energies (18 atoms, 30 k-points, bands at 10 k-points): 41 s on 4 vCPUs (Intel Xeon).", "r²SCAN+SOC single point with band energies, 2 runs (18 atoms, 24 k-points): 95 s (bands at 11 k-points) and 9.5 min (with a search for the band edges over many further k-points) on 16 vCPUs.", "Together these used 3.9 vCPU-hours."]}}